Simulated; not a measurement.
{"formula": "MgZnPdF6", "space_group": "P-31c", "property": "band gap and magnetic moments under pressure", "method": {"name": "r²SCAN, from cells of slightly less and more volume with the shape and atoms relaxed, at 0 K", "program": "dft", "known_error": "In our tests of r²SCAN on nine mostly stiff crystals without moments, the gap's dE/d ln V was on average 1.0 eV from the measured one and its dE/dP 7 meV per GPa, though a soft crystal's error per GPa can be many times that, and those tests say nothing of a magnet's slopes."}, "notes": ["The remaining notes are on the crystal's structure and ground state.", "r²SCAN can choose the wrong magnetic order, or give one to a crystal that really has none."], "caution": "Some of these results are doubtful; see the notes after them.", "values": {"gap_slope_with_pressure_meV_per_GPa": 5.6, "gap_slope_with_log_volume_eV": -0.53, "least_direct_gap_slope_with_log_volume_eV": -0.49, "log_moment_slope_with_log_volume": -0.01, "hydrostatic_bulk_modulus_GPa": 95.1}, "structure": {"cell": {"a": 5.219, "c": 9.154}, "sites": [["Mg", "2c", "1/3", "2/3", 0.25], ["Zn", "2d", "2/3", "1/3", 0.25], ["Pd", "2b", 0, 0, 0], ["F", "12i", 0.0061, 0.3524, 0.1341]], "relaxed_in": "r²SCAN", "starting_structure": "a calculated one from the Alexandria database"}, "ground_state": {"method": "r²SCAN", "program": "dft", "energy_above_hull_meV_per_atom": 30, "band_gap_eV": 2.48, "magnetic_order": "antiferromagnetic"}, "notes_on_the_results": {"notes": ["With 2% less and more volume (steps of 0.02 in ln V), and the shape and atoms relaxed, in the same magnetic order, the pressure changes by +1.98 and −1.83 GPa, which is a bulk modulus of 95.1 GPa. Each 1% of volume changes a by 0.18% and c by 0.64%.", "The r²SCAN gap changes by +9 meV when squeezed and by −12 meV when stretched, so dE/d ln V is −0.53 eV and dE/dP is 5.6 meV per GPa.", "The least direct gap changes by +7 meV when squeezed and by −13 meV when stretched, so its dE/d ln V is −0.49 eV and its dE/dP is 5.2 meV per GPa. The two sides differ, so that slope is rough.", "The integral of the spin density's size, which is 0.23 μB per atom, changes by +0.02% when squeezed and by −0.02% when stretched, so d ln m/d ln V is −0.01.", "A slope of under 1 eV in the volume is within the method's error, so even its sign is unsure.", "The remaining notes are on the crystal's structure and ground state.", "Without a U, the gap in r²SCAN of a compound with moments on an open d shell can be several times too narrow."]}, "run_times": {"this_property": ["r²SCAN relaxation in a fixed cell, 5 runs (18 atoms, 196 k-points, spin-polarised): from 12 s (1 step) to 19 s (3 steps) on 16 vCPUs (AMD EPYC), summing to 81 s.", "r²SCAN single point with band energies, 3 runs (18 atoms, 196 k-points, bands at 32 k-points, spin-polarised): 12 to 13 s each on 16 vCPUs (AMD EPYC), summing to 37 s.", "Together these used 31 vCPU-minutes."]}}